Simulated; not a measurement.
{"formula": "Hf4SnPN2", "space_group": "P-6m2", "property": "orbital make-up of the electronic states", "method": {"name": "r²SCAN, with Löwdin's projections of the states", "program": "our DFT code", "known_error": "In our tests on 61 crystals, our DFT code and VASP agreed within 0.05 eV on a centre and 1 point on a share nine times in ten, but another choice of orbitals often changes a share by 10 to 60% of itself, and typically moves a centre by 0.1 eV, or by 0.3 for an early metal's d and 0.7 for a metal's p."}, "notes": ["Our DFT code projects the states on free atoms' orbitals, made orthogonal by Löwdin's method, and our own script averages over energy, so counts and shares are approximate.", "A shell's centre is the mean energy of the middle 80% of its filled states, over all its element's atoms, and its marks are the means around their 10% and 90% points. Its count includes its share of the bonds, so a formally empty shell has one too.", "What a shell has below the lowest energy that is counted, as in the 2s bands of N, O and F, is left out, so its count can be short.", "Energies are from the Fermi level, and states are counted down to −12 eV, or −17 for Sn 5s. A shell may have gaps between its marks, so its centre is a mean and needn't be a level. Weight in a distant band can pull a mark far out, and the centre too.", "Densities of states are of both spins, and are converged to about 5%, except beside narrow peaks and in dips. Those at the Fermi level are averaged over about 0.1 eV, so beside a steep edge they take in its tail.", "The rest of the states lies in shells that aren't named, such as most elements' outer s, or in no orbital, as between the atoms. Most metals' empty p shells aren't projected on, so their neighbours' counts and shares take in part of that weight.", "These states are calculated without spin–orbit coupling, which would split Hf 5d and Sn 5p."], "structure": {"cell": {"a": 3.326, "c": 13.05}, "sites": [["Hf", "2g", 0, 0, 0.3652], ["Hf", "2h", "1/3", "2/3", 0.1786], ["Sn", "1a", 0, 0, 0], ["P", "1d", "1/3", "2/3", 0.5], ["N", "2i", "2/3", "1/3", 0.2707]], "relaxed_in": "r²SCAN", "starting_structure": "a calculated one from the Open Quantum Materials Database"}, "values": {"filled_shells": {"Hf 5d": {"electrons_per_atom": 2.8, "centre_eV": -3.68, "lower_mark_eV": -7.4, "upper_mark_eV": -0.7}, "Sn 5s": {"electrons_per_atom": 1.4, "centre_eV": -8.23, "lower_mark_eV": -10.8, "upper_mark_eV": -4.1}, "Sn 5p": {"electrons_per_atom": 2.8, "centre_eV": -3.75, "lower_mark_eV": -7.9, "upper_mark_eV": -1.4}, "P 3p": {"electrons_per_atom": 3.7, "centre_eV": -3.94, "lower_mark_eV": -6.3, "upper_mark_eV": -1.7}, "N 2p": {"electrons_per_atom": 4.0, "centre_eV": -5.98, "lower_mark_eV": -7.2, "upper_mark_eV": -4.5}}, "states_at_the_fermi_level_per_eV_per_atom": 0.27, "mean_states_per_eV_per_atom_in_ranges_from_the_fermi_level": {"−1.5 to 0 eV": 0.28, "−0.3 to 0 eV": 0.26, "0 to 0.3 eV": 0.31, "0 to 1.5 eV": 0.48}, "shares_at_the_fermi_level_percent": {"Hf 5d": 73, "Sn 5p": 11, "N 2p": 6, "P 3p": 3, "Sn 5s": 1, "the rest": 5}, "states_at_the_fermi_level_per_eV_per_atom_of_its_element": {"Hf 5d": 0.39, "Sn 5s": 0.028, "Sn 5p": 0.22, "P 3p": 0.062, "N 2p": 0.068}}, "ground_state": {"method": "r²SCAN", "program": "our DFT code", "energy_above_hull_meV_per_atom": 111, "magnetic_order": "none"}, "notes_on_the_results": {"notes": ["Within 1.5 eV of the Fermi level the density of states, per eV and atom and averaged over about 0.1 eV, is highest (0.65) at the upper end of that range. Within 1.5 eV of the Fermi level it is lowest (0.19) at −0.75 eV."]}, "run_times": {"this_property": ["Our DFT code, r²SCAN single point with density of states (8 atoms, 432 k-points, 2,645-point k-mesh for the density of states): 57 s on 4 vCPUs (AMD EPYC)."]}}